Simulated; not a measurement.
{"formula": "CrP2", "space_group": "C2/m", "property": "relaxed structure and formation energy", "method": {"name": "r²SCAN", "program": "dft", "known_error": "On compounds other than oxides and halides in our tests, it missed measured formation enthalpies by 0.06 eV per atom and volumes by 1.6% on average. Its competing phases and elements may have used one too. Put on one zero, their energies agreed within 0.13 meV per atom in nine of ten, but about one magnetic run in fifty ended in another state."}, "notes": ["A learned potential took the relaxation's first steps, and DFT finished it. No distortion of lower symmetry was looked for, except any that an order of spins or orbitals brings, so the crystal may be unstable against one.", "The hull is built from a list of measured and predicted phases of these elements, in the same method. Most of those were relaxed by a learned potential and then loosely by DFT, which in a few left the potential's cell as it was.", "In our tests the cohesive energies of 22 transition metals missed by 0.4 eV per atom on average, and a compound carries its elements' errors in proportion.", "The states at the Fermi level are averaged over about 0.1 eV.", "A label such as P1 counts that element's sites, in the structure's order.", "The measured crystal that matches it was made under high pressure, and may be only metastable at normal pressure.", "The formation energy is relative to antiferromagnetic bcc Cr and black P (measured enthalpies usually start from red P or else from white P, which lies higher).", "A real form can lie above another if it is made at high pressure or temperature. DFT can also misrank two forms, as r²SCAN puts rutile above anatase, and hcp Co above bcc.", "r²SCAN puts the magnetic metals Cr, Fe and Co too low in energy beside many of their compounds, so one that has been made can seem unstable, most of all where that element is among its competing phases. In our tests, the formation energies of CoSb, Co₂P, Zr₂Co, HfCo₂, FeGe, FeSi and Cr₃Si lay about 0.1 to 0.2 eV per atom above measured ones, but those of Pt's alloys with Cr or Fe (CrPt₃, FePt, FePt₃ and Fe₃Pt) lay about as far below."], "values": {"formation_energy_eV_per_atom": -0.351, "energy_above_hull_meV_per_atom": 79, "cohesive_energy_eV_per_atom": 3.77, "band_gap_eV": 0.0, "states_at_fermi_level_per_eV_per_atom": 0.2, "unenhanced_sommerfeld_coefficient_mJ_per_K2_per_mol_of_atoms": 0.47, "density_g_per_cm3": 5.04, "volume_Å3_per_atom": 12.52, "magnetic_order": "none", "dimensions_of_bonding": 3, "is_polar": false, "nearest_neighbours_Å": {"P–P": 2.18, "Cr–P": 2.33}, "neighbours": {"Cr": "8 P at 2.33 to 2.45 Å and 3 Cr (1 at 2.76 and 2 at 3.01 Å)", "P1": "3 P (1 at 2.18 and 2 at 2.46 Å) and 3 Cr (2 at 2.33 and 1 at 2.34 Å)", "P2": "5 Cr (2 at 2.39, 1 at 2.43 and 2 at 2.45 Å) and 3 P (2 at 2.59 and 1 at 2.60 Å)"}, "lowest_mixture_of_other_formulas": [{"formula": "CrP4", "space_group": "Cc", "share_of_atoms": 0.556, "formation_energy_eV_per_atom": -0.318, "structure_is_by_analogy": true}, {"formula": "CrP", "space_group": "Pnma", "share_of_atoms": 0.444, "formation_energy_eV_per_atom": -0.571, "structure_is_from": "the Materials Project"}], "energy_above_that_mixture_meV_per_atom": 79}, "structure": {"cell": {"a": 8.132, "b": 3.008, "c": 7.054, "beta": 119.44}, "sites": [["Cr", "4i", 0.1578, 0, 0.2047], ["P", "4i", 0.1447, 0, 0.5289], ["P", "4i", 0.3985, 0, 0.0963]], "relaxed_in": "r²SCAN", "before_relaxation": {"source": "a measured one from the Crystallography Open Database", "space_group": "C2/m", "cell": {"a": 8.213, "b": 3.034, "c": 7.098, "beta": 119.47}, "sites": [["Cr", "4i", 0.1574, 0, 0.2042], ["P", "4i", 0.1437, 0, 0.5288], ["P", "4i", 0.3983, 0, 0.0995]]}}, "measured": ["Measured at an unlisted temperature: a = 8.213 Å, b = 3.034 Å, c = 7.098 Å and β = 119.47° (Jeitschko and Donohue, Acta Crystallographica B 29, 783, 1973; COD 2107004). That crystal was made under high pressure. The relaxed volume is 2.4% smaller. In the measured cell, the relaxed fractional coordinates put every atom within 0.03 Å of its measured place."], "notes_on_the_results": {"notes": ["Through its 8 P, Cr shares faces with 3 Cr, edges with 6 Cr, and corners with 4 Cr.", "Another structure of this formula, one built by analogy with a form of CrSb₂, in space group Pnnm, lies 68 meV per atom below the crystal. That structure has a formation energy of −0.419 eV per atom and 15.1 Å³ per atom, and is listed with 6 atoms in its primitive cell. On its own mesh of k-points, that structure's gap is 0.3 eV in r²SCAN (a full calculation may find another magnetic order, and a gap that differs by about 1 eV).", "The relaxed crystal is itself among the listed phases, one from the Materials Project, and the Materials Project or the COD lists a sample in its space group.", "No lower state came from starting with parallel or opposed spins.", "Its electrons could fill whole bands, but these overlap the next by at least 0.74 eV."]}, "run_times": {"relaxation_and_ground_state": ["The learned potential PET-OMat, first guess at the structure, which DFT may not use (6 atoms): 7 s on 4 vCPUs (Intel Xeon).", "r²SCAN single point, 13 runs (6 atoms): from 5 s (480 k-points, light settings) to 21 s (432 k-points, spin-polarised, light settings) on 4 vCPUs (AMD EPYC), summing to 2.2 min.", "r²SCAN single point, 10 runs (12 atoms, spin-polarised, light settings): from 6 s (270 k-points) to 10 s (240 k-points) on 16 vCPUs (AMD EPYC), summing to 76 s.", "r²SCAN relaxation, 7 runs: from 7 s (6 atoms, 480 k-points, 7 steps) to 27 s (12 atoms, 240 k-points, spin-polarised, 9 steps) on 16 vCPUs, summing to 2.3 min.", "r²SCAN single point with band energies (6 atoms, 675 k-points, bands at 733 k-points): 8 s on 16 vCPUs (AMD EPYC).", "Together these used 68 vCPU-minutes."]}}